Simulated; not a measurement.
{"material": "amorphous Si₆₈B₂₂Mg₁₀ oxide", "nominal_atomic_percent": {"B": 7.89, "Mg": 3.58, "O": 64.16, "Si": 24.37}, "how_its_cells_were_made": "The learned potential PET-MAD-S 1.6 cooled 6 melts of about 101 atoms (starting temperature 4300 to 4500 K) at 120 K/ps, with its pressure corrected to DFT's, to 45% of their starting temperature, and then to 300 K in a few ps. VASP, in r²SCAN+rVV10 without spin, then relaxed each glass's atoms and volume at 0 K. Springs kept the hot anions from pairing. So fast a quench leaves more disorder than a real glass has, and the composition may really crystallise or unmix.", "cell": "Number 2 of 6. One cell's values scatter about the glass's.", "atoms_in_the_cell": {"B": 8, "Mg": 3, "O": 65, "Si": 25}, "structure": {"method": "A learned potential's quench, last relaxed in r²SCAN+rVV10 by our DFT code.", "cubic_cell_side_angstrom": 10.917, "positions_angstrom": {"B": [[1.74, 6.22, 1.58], [8.97, 1.51, 5.26], [10.32, 0.46, 1.33], [2.44, 0.24, 9.25], [6.61, 3.26, 1.02], [6.76, 1.68, 9.95], [5.08, 6.65, 10.51], [4.83, 4.31, 2.38]], "Mg": [[0.75, 9.37, 0.7], [4.7, 8.2, 4.14], [6.37, 8.46, 7.09]], "O": [[3.01, 5.73, 7.55], [5.1, 0.77, 6.76], [9.15, 2.44, 6.25], [7.07, 0.9, 1.93], [5.05, 10.27, 2.36], [8.48, 4.99, 10.57], [3.84, 7.81, 2.53], [4.52, 1.13, 4.15], [4.76, 3.82, 7.87], [10.39, 9.4, 7.15], [5.34, 3.71, 1.25], [9.27, 0.21, 5.51], [8.34, 8.98, 9.19], [1.22, 10.68, 8.82], [2.6, 5.13, 4.99], [9.62, 6.51, 8.85], [2.39, 5.48, 0.63], [6.67, 9.73, 0.31], [7.64, 7.08, 6.67], [8.87, 8.66, 4.94], [6.18, 9.26, 5.24], [1.12, 0.96, 5.24], [1.6, 7.55, 1.29], [1.51, 3.03, 0.75], [2.62, 10.39, 3.5], [4.16, 7.56, 10.88], [8.96, 7.46, 0.26], [7.52, 9.49, 2.87], [6.22, 10.05, 8.54], [7.55, 3.3, 2.04], [9.87, 10.18, 1.0], [2.7, 9.65, 0.63], [0.42, 9.51, 4.72], [5.05, 5.56, 5.93], [1.35, 5.61, 2.75], [8.42, 1.88, 4.07], [7.21, 4.53, 7.04], [5.57, 5.15, 3.14], [0.66, 3.26, 6.56], [5.56, 1.49, 9.31], [2.77, 9.97, 6.03], [4.76, 5.67, 9.62], [3.29, 7.53, 5.56], [5.63, 3.01, 5.54], [0.82, 0.57, 1.27], [1.82, 8.31, 7.74], [3.31, 1.36, 1.79], [7.78, 0.73, 9.84], [3.58, 10.74, 8.63], [7.8, 5.25, 4.62], [6.4, 6.7, 0.05], [6.6, 7.36, 3.81], [7.92, 5.95, 2.06], [3.11, 2.4, 5.99], [10.9, 8.63, 9.65], [4.53, 8.41, 7.56], [2.63, 4.01, 9.45], [9.65, 1.58, 1.76], [3.54, 4.06, 2.73], [9.65, 5.12, 6.31], [6.95, 2.77, 10.72], [1.42, 3.17, 3.99], [2.49, 1.21, 10.19], [9.74, 3.78, 8.47], [0.21, 4.89, 10.33]], "Si": [[9.43, 7.89, 9.69], [8.24, 1.89, 2.47], [3.15, 8.62, 6.86], [3.78, 4.83, 8.68], [3.23, 8.23, 1.13], [5.7, 4.22, 6.61], [5.07, 0.32, 8.3], [2.05, 1.51, 0.79], [3.86, 0.34, 2.89], [7.32, 10.09, 9.78], [9.96, 9.67, 5.58], [1.74, 10.43, 4.86], [6.6, 10.29, 1.84], [10.02, 3.65, 6.87], [9.73, 5.0, 9.53], [8.09, 5.64, 6.19], [2.23, 4.51, 3.56], [1.57, 2.49, 5.47], [1.67, 4.31, 10.71], [3.48, 5.96, 6.02], [7.01, 5.84, 3.38], [0.64, 9.27, 8.27], [7.88, 6.26, 0.5], [7.38, 8.74, 4.3], [4.57, 1.79, 5.61]]}}, "density": {"method": "The volume that VASP's r²SCAN+rVV10 gave after the learned potential's quench.", "known_error": "It was 4% from the measured density (root mean square) in 45 oxide glasses and dense films.", "g_per_cm3": 2.43}, "thermal_conductivity": {"method": "Calculated by the harmonic theory of Allen and Feldman, in r²SCAN+rVV10 without spin, by our plane-wave PAW DFT code. That relaxed the cell's atoms again at its volume, to 0.003 eV/Å, and found its force constants by perturbation theory, at 500 eV and Γ. They were interpolated to 4×4×4 wavevectors, with the long-ranged forces of the Born charges. A mode's diffusivity sums its couplings to the others by the heat flux, and we gave that sum's delta function a Gaussian's standard deviation of 1.5 meV, which is four spacings of the lower half of the modes. The modes have Bose–Einstein statistics, and the structure is frozen at every temperature. Anharmonicity, the long free paths of sound waves, any electrons' heat and a film's interfaces are left out.", "known_error": "It usually reads low, and it failed its check on films. For about 55 bulk oxide glasses at room temperature, it gave a median 0.8 of the measured value, and 0.65 to 1.1 for eight in ten. About a quarter of those were measured as diffusivities, which we multiplied by our own heat capacities. For 19 oxide and nitride films the median was 0.8 too, but that range was 0.5 to 1.6, and it predicted the changes between one laboratory's films no better than assuming none. In–Zn and In–Ga–Zn oxides read 0.45 to 0.75, and no oxide of Hf or Zr could be checked. Other temperatures are nearly unchecked, and the cold values can be much lower still, as Si₃N₄'s was at 100 K.", "at_300_k_w_per_m_k": 0.95, "along_x_y_and_z_at_300_k_w_per_m_k": [1.01, 0.909, 0.929], "by_temperature_w_per_m_k": {"100 K": 0.466, "150 K": 0.652, "200 K": 0.783, "250 K": 0.878, "300 K": 0.95, "400 K": 1.05, "500 K": 1.11, "600 K": 1.16}}, "dielectric_response": {"method": "Perturbation theory in r²SCAN+rVV10 by our DFT code, on a shifted 2×2×2 mesh, with the ions' part from the harmonic modes at Γ. One soft mode can dominate that part in a cell.", "known_error": "These weren't themselves checked against measurements. In 356 oxide cells both constants were a median 2% above those of a method in VASP, whose static constant erred by about 25% against measured oxides. That one was 1.6 to 1.8 times too high for five of nine films with much La or Zr, and only 0.4 to 0.6 of the four highest measured constants, those of Nb₂O₅, SrTa₂O₆, LaLuO₃ and a bismuth borate.", "electronic_dielectric_constant": 2.33, "static_dielectric_constant": 4.77, "mean_born_charges_e": {"B": 2.29, "Mg": 2.02, "O": -1.63, "Si": 3.27}}, "run_times": ["r²SCAN+rVV10 relaxation, perturbation theory with a field and Allen–Feldman sums in our DFT code (101 atoms): 435 s on 16 vCPUs (AMD EPYC)."]}